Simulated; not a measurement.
{"formula": "CuMoSbO6", "space_group": "P4_2nm", "property": "refractive index and optical absorption", "method": {"name": "r²SCAN+U by independent particles, moved to HSE06's gap, without excitons, local fields, phonons or spin–orbit coupling", "program": "dft", "known_error": "We have no test on magnets, and in our tests on 54 other crystals with direct gaps over 1.2 eV, it missed the refractive index measured below the gap by 3% on average."}, "notes": ["Spin–orbit coupling, which is left out, may change the gap and this spectrum.", "The onsets share the error of HSE06's gap. In our tests on 44 magnetic insulators of 3d metals, HSE06 missed the measured gap, mostly an edge of absorption, by 0.7 eV on average, and was usually too wide.", "Coordinates of k are in the reciprocal axes of the conventional cell.", "The remaining notes are on the crystal's structure and ground state.", "r²SCAN binds monovalent Cu in oxides too weakly against divalent Cu and the metal, by about 0.1 eV for each Cu atom in our test against measurement. So it makes Cu₂O unstable against CuO and Cu, though the real one is stable.", "The gap in r²SCAN+U may be too narrow, but a U on Mo or W can also open a gap in a crystal that is really a metal.", "r²SCAN+U can choose the wrong magnetic order, or give one to a crystal that really has none."], "caution": "Some of these results are doubtful; see the notes after them.", "values": {"refractive_index_at_long_wavelengths": 2.43, "electronic_permittivity": 5.88, "refractive_index_at_589_nm": 2.77, "refractive_index_at_589_nm_by_polarisation": {"across c": 2.84, "along c": 2.63}, "birefringence_at_long_wavelengths": 0.013, "birefringence_at_589_nm": 0.208, "abbe_number": null, "onset_of_direct_absorption_at_1_per_μm_eV": 2.24, "onset_above_band_gap_eV": 0.06, "onset_of_direct_absorption_at_10_per_μm_eV": 2.3, "direct_absorption_at_589_nm_per_μm": 0, "efficiency_of_an_ideal_solar_cell_0.5_μm_thick_by_direct_absorption_percent": 16.5}, "structure": {"cell": {"a": 4.576, "c": 9.474}, "sites": [["Cu", "2a", 0, 0, 0], ["Mo", "2a", 0, 0, 0.3344], ["Sb", "2a", 0, 0, 0.6651], ["O", "4c", 0.1948, 0.1948, 0.4983], ["O", "4c", 0.1998, 0.1998, 0.1727], ["O", "4c", 0.2066, 0.2066, 0.8227]], "relaxed_in": "r²SCAN+U (U = 2.7 eV on Mo)", "starting_structure": "a calculated one from the Alexandria database"}, "ground_state": {"method": "r²SCAN+U", "program": "dft", "energy_above_hull_meV_per_atom": 13, "magnetic_order": "ferrimagnetic"}, "notes_on_the_results": {"notes": ["Every transition is moved up by 1.52 eV, which makes the least direct gap 2.23 eV, as in HSE06. The band gap in HSE06 is 2.19 eV, and without phonons nothing is absorbed between the two.", "The transition across r²SCAN+U's least direct gap, at a point near k = (0.5, 0.17, 0.5), is forbidden or nearly so: its Kane energy 2|p|²/m is under 0.01 eV. No transition at that point up to 3.0 eV higher has a mean Kane energy of 1 eV. But absorption is strong just above that gap, so the transition across the least direct gap doesn't describe the edge.", "The polarisations' onsets lie close together: their spread, from where one reaches 1 per μm to where all do, is 0.05 eV.", "Up to 9 eV, the mean ε₂, smoothed, has peaks of 2.9 at 2.4 eV, 4.1 at 3.5 eV and 6.3 at 5.8 eV.", "The mean index doesn't rise from 656 nm to 486, where it is 2.64 and 2.43, so it has no Abbe number.", "Sunlight (AM1.5G) offers 10.9 mA/cm² above the band gap of 2.19 eV, of which a film 500 nm thick on a mirror, with no reflection at its front, absorbs 9.5. With only the radiative loss of a perfect absorber with that gap, a film's efficiency would be 16.5%. That is as uncertain as the absorption near the edge.", "The shift exceeds the gap that it corrects, so the strength of the absorption near the edge is uncertain. Where that absorption is strong, the index is uncertain too, even at long wavelengths. In a magnet one shift for all transitions is crude, and those within an ion's own shell, which colour many such crystals, are missing. If p, d or f levels of Sb form a band edge, spin–orbit coupling mixes them, which can brighten a weak or forbidden transition, though not one that parity forbids.", "HSE06 can hold up moments and open a false gap in a compound of a 4d or 5d metal that is really a metal, as many ruthenates and molybdates are."]}, "run_times": {"this_property": ["HSE06 single point with band energies (18 atoms, 75 k-points, bands at 9 k-points, spin-polarised): 1.8 min on 16 vCPUs (AMD EPYC).", "r²SCAN+U single point with independent-particle optics, 2 runs (18 atoms, 200 k-points, spin-polarised): 2.5 min (1 k-point for the optics, 33 empty bands) and 17 min (57 empty bands) on 4 vCPUs (AMD EPYC).", "Together these used 1.8 vCPU-hours."]}}